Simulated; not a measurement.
{"material": "amorphous SiO₂/largely crystalline HfO₂ with an oxide layer of 75% In and 25% Ta", "family": "dipole layers between amorphous silica and largely crystalline hafnia", "design": {"dopant": "Ta", "codopant": "In", "share": 75}, "added_cations_1e14_per_cm2": {"In": 5.44, "Ta": 1.81}, "method": "Learned potentials made this structure. NEP89 quenched the two films, and PET-MAD relaxed them, and then, with every mass set to 25 u, melted the middle of the stack at 5000 K, held it at 3200 K for 4.5 ps, cooled it to 1400 K in 9 ps and then to 100 K, and relaxed it. r²SCAN at 500 eV (PAW, Γ point, dipole correction) then relaxed it for up to 12 steps, towards 0.12 eV/Å. Atoms tagged 0 stayed where the potentials put them, and those tagged 2 moved as one body. The undoped stacks' and crystalline oxides' values were calculated beforehand in the DFT code, with the same PAW files. A threshold shift is the vacuum step of a blank, which is the same stack with a layer of HfO₂, less this stack's.", "check_against_measurements": "This method missed its check: for six elements, differences between mean shifts were 0.32 V off, where 0.25 was allowed and predicting no change gives 0.44. That supports a large change's direction, and not its size. The other quantities are unchecked. No measured shift was compared for In.", "limits": "There is no silicon channel, gate metal or fixed charge, and the layer was put at the interface by hand. The potentials have no explicit long-range electrostatics. PET-MAD's energies favour large dipoles more than r²SCAN's do, so it probably exaggerates differences between layers. The slab's free faces can set its gap. The melt's height is fixed by an assumed volume for each oxide, which the added thickness mostly repeats.", "note": "This is one small glass. Its step scatters from glass to glass by 0.6 to 1.2 V, depending on the layer, so only the mean of many is a prediction. A state's shares are as the DFT code divides it among the atoms, and another division would give other shares.", "zero_of_the_shifts": "The blank only adds HfO₂ to HfO₂, which should shift nothing, yet its vacuum step lies 0.26 ± 0.05 V from that of the stack with no layer, for an unknown cause. So the zero of these shifts is unsure by about that much, and those from the blank were mostly more negative than the measured ones. This layer's mean shift is negative from the blank and positive from the stack with no layer, so the calculation doesn't show which way it moves a threshold.", "threshold_shift_of_all_cells_V": {"mean": -0.159, "standard_error": 0.066, "cells": 127, "mean_from_the_stack_with_no_layer": 0.106}, "r2SCAN": {"vacuum_step_hafnia_less_silica_eV": -1.798, "slab_gap_eV": 3.019, "highest_filled_state_shares": {"O": 0.96, "Si": 0.03, "Hf": 0.0, "In": 0.01, "Ta": 0.0}, "lowest_empty_state_shares": {"O": 0.51, "Si": 0.02, "Hf": 0.04, "In": 0.41, "Ta": 0.02}, "threshold_shift_V": 0.205, "largest_force_left_eV_per_angstrom": 0.341, "dopants": {"In": {"effective_coordination_number": 4.5, "oxygen_bond_angstrom": 2.102, "share_of_its_oxygens_on_Si": 0.32, "share_of_its_oxygens_on_Hf": 0.6}, "Ta": {"effective_coordination_number": 4.68, "oxygen_bond_angstrom": 1.905, "share_of_its_oxygens_on_Si": 0.3, "share_of_its_oxygens_on_Hf": 0.5}}, "Si_O_Si_bridges": 41, "oxygens_on_one_Si": 14, "O_O_bonds": 0}, "structure_from_the_learned_potentials": {"cell_angstrom": [10.5, 10.5, 29.0], "elements": "O O O Si O O Si O O Si Si Si O O Si Si O Si O Si O Si Si Si O O Si O Si O O O Si Si O O Si O O Si O O Si O O O O O O O O O O Si O Si Si O O Si O O O O O O O O Si O O O O O O O Hf Hf Hf Hf Hf Hf O Hf O Hf O O O O Hf O Hf O O O Hf O O Hf O O O O O O Hf Hf O O O O Hf Hf O O O O O O O O O O Hf O O O O O Hf Hf Hf Hf O Hf O Hf O O O O O Hf O O O In In O O O In In Ta In Ta O O O O O O O In O", "tags": "1001000010000011101111011111001000101000010000101111001100011000011101012112222121111112122211222211221111112121212121112122212122112222121212211111111111111111111111", "positions_angstrom": [[0.11, 0.282, 12.022], [1.394, 6.51, 7.34], [8.62, 4.161, 5.083], [0.528, 7.299, 11.155], [8.257, 10.079, 8.622], [5.277, 7.773, 5.554], [3.845, 8.242, 6.122], [9.301, 0.424, 6.521], [2.853, 7.945, 14.749], [4.896, 7.31, 8.833], [1.675, 0.043, 8.708], [8.517, 4.153, 8.21], [9.757, 8.275, 7.254], [2.667, 0.768, 7.671], [7.227, 9.142, 9.691], [7.323, 3.204, 10.513], [8.456, 2.484, 11.477], [6.628, 7.547, 6.408], [4.317, 6.181, 9.737], [1.584, 10.162, 11.668], [4.126, 2.444, 9.878], [7.069, 7.181, 14.363], [4.367, 3.67, 6.125], [4.158, 0.444, 13.276], [8.262, 9.568, 18.244], [9.671, 7.687, 11.979], [8.154, 8.102, 11.612], [1.511, 8.579, 11.513], [2.022, 5.938, 5.957], [6.277, 7.185, 7.975], [5.607, 8.818, 9.549], [3.202, 4.806, 5.991], [3.911, 0.792, 6.66], [8.727, 9.536, 7.172], [6.628, 2.317, 9.334], [3.847, 7.892, 7.726], [8.325, 1.056, 15.758], [3.892, 2.138, 5.702], [4.679, 3.568, 7.715], [0.535, 7.675, 8.06], [0.061, 2.708, 6.251], [7.86, 7.638, 10.066], [7.195, 4.681, 5.753], [7.486, 8.92, 6.34], [1.434, 8.998, 8.304], [0.747, 5.16, 5.24], [6.88, 0.737, 16.382], [3.81, 9.864, 5.88], [0.18, 7.192, 9.563], [4.707, 1.231, 11.998], [4.7, 9.472, 13.605], [3.525, 3.74, 12.097], [7.202, 4.192, 7.291], [10.064, 4.243, 5.902], [7.725, 9.686, 11.218], [4.273, 7.895, 13.884], [5.148, 2.332, 8.643], [7.341, 6.294, 5.692], [0.371, 0.977, 8.507], [4.576, 2.764, 11.415], [2.131, 0.234, 10.266], [2.702, 7.331, 5.368], [9.688, 4.899, 7.354], [8.979, 2.593, 8.327], [5.714, 4.137, 5.275], [4.098, 7.121, 12.535], [6.055, 3.516, 11.474], [8.079, 4.458, 9.757], [9.943, 1.676, 7.376], [1.269, 5.987, 11.653], [5.21, 1.019, 7.656], [2.48, 0.105, 13.019], [9.908, 0.893, 23.917], [1.145, 9.862, 18.336], [6.312, 1.891, 19.932], [1.159, 3.286, 21.902], [2.912, 4.704, 22.383], [1.159, 2.041, 23.489], [8.165, 7.286, 23.492], [9.136, 8.548, 16.643], [6.411, 4.705, 22.382], [8.153, 3.037, 19.815], [4.75, 6.879, 18.31], [6.446, 0.461, 18.414], [2.944, 9.621, 20.208], [2.985, 0.338, 18.38], [7.788, 5.775, 14.59], [8.17, 8.535, 21.91], [9.963, 7.072, 19.979], [1.161, 5.814, 22.102], [9.912, 9.95, 22.395], [1.162, 8.536, 21.909], [1.109, 3.181, 19.749], [8.347, 0.816, 14.106], [9.915, 8.582, 23.872], [2.91, 8.584, 23.865], [8.16, 2.039, 23.487], [2.908, 3.336, 23.858], [2.811, 1.912, 19.702], [9.818, 5.715, 18.424], [9.909, 3.335, 23.863], [4.66, 0.566, 22.099], [9.964, 9.737, 20.264], [1.238, 4.85, 18.519], [4.678, 9.692, 18.241], [5.49, 7.252, 14.764], [4.699, 8.36, 19.775], [6.413, 5.755, 18.659], [4.662, 5.818, 22.094], [6.436, 4.413, 20.222], [6.408, 3.335, 23.853], [2.978, 4.41, 20.242], [2.908, 9.952, 22.392], [4.352, 2.574, 16.073], [2.915, 6.141, 23.911], [6.426, 7.09, 20.106], [8.162, 0.562, 22.103], [9.808, 4.427, 20.148], [6.349, 9.693, 20.171], [9.972, 1.93, 20.17], [2.91, 0.896, 23.914], [0.223, 8.496, 15.212], [1.158, 0.564, 22.104], [4.658, 3.292, 21.899], [6.41, 9.953, 22.391], [2.658, 0.541, 16.414], [6.412, 6.142, 23.91], [2.737, 6.083, 16.753], [8.166, 3.286, 21.901], [8.163, 5.815, 22.099], [9.927, 0.583, 18.641], [4.608, 2.994, 19.783], [4.659, 2.041, 23.483], [4.663, 7.288, 23.489], [9.911, 6.14, 23.915], [9.912, 4.701, 22.387], [4.358, 1.425, 14.504], [1.162, 7.287, 23.494], [5.895, 3.743, 15.98], [6.413, 8.584, 23.863], [2.678, 7.143, 19.618], [4.661, 8.54, 21.907], [6.408, 0.895, 23.912], [1.029, 8.388, 19.761], [10.234, 5.087, 16.253], [0.051, 2.55, 13.786], [0.186, 7.444, 17.617], [7.845, 4.318, 15.928], [8.163, 8.259, 19.869], [8.938, 2.576, 15.918], [4.656, 4.408, 18.313], [8.066, 6.888, 17.872], [3.282, 5.659, 11.454], [1.135, 6.692, 15.712], [3.111, 5.647, 18.469], [0.596, 3.119, 16.011], [9.451, 1.55, 12.781], [8.197, 1.608, 18.406], [4.685, 1.719, 17.96], [7.824, 8.297, 15.286], [7.21, 7.588, 12.796], [2.606, 3.415, 16.006], [8.084, 4.402, 18.168], [0.664, 2.148, 17.959], [1.879, 9.727, 15.14], [9.542, 0.127, 16.399]]}, "structure_after_r2SCAN": {"cell_angstrom": [10.5, 10.5, 29.0], "elements": "O O O Si O O Si O O Si Si Si O O Si Si O Si O Si O Si Si Si O O Si O Si O O O Si Si O O Si O O Si O O Si O O O O O O O O O O Si O Si Si O O Si O O O O O O O O Si O O O O O O O Hf Hf Hf Hf Hf Hf O Hf O Hf O O O O Hf O Hf O O O Hf O O Hf O O O O O O Hf Hf O O O O Hf Hf O O O O O O O O O O Hf O O O O O Hf Hf Hf Hf O Hf O Hf O O O O O Hf O O O In In O O O In In Ta In Ta O O O O O O O In O", "tags": "1001000010000011101111011111001000101000010000101111001100011000011101012112222121111112122211222211221111112121212121112122212122112222121212211111111111111111111111", "positions_angstrom": [[0.038, 0.114, 11.94], [1.394, 6.51, 7.34], [8.62, 4.161, 5.083], [0.504, 7.216, 11.118], [8.257, 10.079, 8.622], [5.277, 7.773, 5.554], [3.845, 8.242, 6.122], [9.301, 0.424, 6.521], [2.911, 8.223, 14.846], [4.896, 7.31, 8.833], [1.675, 0.043, 8.708], [8.517, 4.153, 8.21], [9.757, 8.275, 7.254], [2.667, 0.768, 7.671], [7.24, 9.147, 9.688], [7.298, 3.233, 10.49], [8.409, 2.452, 11.406], [6.628, 7.547, 6.408], [4.311, 6.24, 9.811], [1.523, 10.054, 11.593], [4.126, 2.401, 9.88], [7.068, 7.268, 14.354], [4.367, 3.67, 6.125], [4.149, 0.268, 13.098], [8.165, 9.846, 18.113], [9.671, 7.623, 11.971], [8.163, 8.067, 11.593], [1.53, 8.466, 11.453], [2.022, 5.938, 5.957], [6.277, 7.185, 7.975], [5.624, 8.831, 9.55], [3.202, 4.806, 5.991], [3.911, 0.792, 6.66], [8.727, 9.536, 7.172], [6.624, 2.332, 9.321], [3.847, 7.892, 7.726], [8.167, 1.214, 15.597], [3.892, 2.138, 5.702], [4.679, 3.568, 7.715], [0.535, 7.675, 8.06], [0.061, 2.708, 6.251], [7.873, 7.64, 10.042], [7.195, 4.681, 5.753], [7.486, 8.92, 6.34], [1.434, 8.998, 8.304], [0.747, 5.16, 5.24], [6.746, 0.894, 16.267], [3.81, 9.864, 5.88], [0.142, 7.16, 9.537], [4.807, 1.243, 12.024], [4.702, 9.272, 13.15], [3.48, 3.646, 12.101], [7.202, 4.192, 7.291], [10.064, 4.243, 5.902], [7.76, 9.67, 11.23], [4.244, 7.864, 13.916], [5.148, 2.332, 8.643], [7.341, 6.294, 5.692], [0.371, 0.977, 8.507], [4.581, 2.745, 11.408], [2.132, 0.19, 10.254], [2.702, 7.331, 5.368], [9.688, 4.899, 7.354], [8.979, 2.593, 8.327], [5.714, 4.137, 5.275], [3.919, 6.709, 12.906], [6.028, 3.558, 11.448], [8.071, 4.48, 9.75], [9.943, 1.676, 7.376], [1.211, 5.876, 11.588], [5.21, 1.019, 7.656], [2.454, 0.044, 12.876], [9.755, 1.18, 23.792], [0.976, 10.164, 18.265], [6.141, 2.177, 19.793], [1.006, 3.573, 21.776], [2.759, 4.991, 22.257], [1.006, 2.328, 23.364], [8.012, 7.573, 23.367], [9.138, 8.834, 16.537], [6.258, 4.992, 22.256], [7.978, 3.319, 19.681], [4.642, 7.184, 18.198], [6.283, 0.733, 18.284], [2.812, 9.917, 20.116], [2.836, 0.612, 18.374], [7.682, 5.841, 14.711], [8.017, 8.822, 21.784], [9.846, 7.321, 19.84], [1.008, 6.101, 21.977], [9.759, 10.237, 22.27], [1.01, 8.822, 21.784], [0.926, 3.479, 19.613], [8.176, 0.798, 13.992], [9.762, 8.869, 23.746], [2.757, 8.871, 23.74], [8.007, 2.326, 23.362], [2.756, 3.623, 23.732], [2.624, 2.228, 19.604], [9.684, 5.948, 18.206], [9.756, 3.622, 23.737], [4.507, 0.852, 21.973], [9.801, 10.012, 20.157], [1.132, 5.187, 18.494], [4.523, 9.967, 18.128], [5.525, 7.448, 14.837], [4.56, 8.648, 19.66], [6.3, 6.086, 18.588], [4.509, 6.105, 21.969], [6.314, 4.708, 20.118], [6.255, 3.622, 23.728], [2.888, 4.711, 20.113], [2.756, 10.239, 22.266], [3.901, 2.471, 15.813], [2.762, 6.428, 23.785], [6.28, 7.401, 20.039], [8.009, 0.849, 21.978], [9.598, 4.706, 19.949], [6.216, 9.986, 20.034], [9.801, 2.213, 20.071], [2.757, 1.182, 23.788], [0.26, 8.81, 15.146], [1.005, 0.85, 21.979], [4.505, 3.579, 21.773], [6.257, 10.24, 22.265], [2.438, 0.857, 16.434], [6.259, 6.429, 23.784], [2.69, 6.148, 16.618], [8.013, 3.573, 21.776], [8.01, 6.102, 21.973], [9.761, 0.883, 18.532], [4.459, 3.287, 19.639], [4.506, 2.328, 23.358], [4.51, 7.575, 23.363], [9.758, 6.427, 23.789], [9.759, 4.988, 22.261], [4.128, 0.963, 14.529], [1.009, 7.574, 23.368], [5.405, 3.629, 15.534], [6.26, 8.871, 23.737], [2.566, 7.474, 19.466], [4.508, 8.827, 21.781], [6.255, 1.182, 23.786], [0.86, 8.637, 19.64], [10.245, 5.383, 16.186], [-0.089, 2.4, 13.666], [0.127, 7.711, 17.516], [7.252, 4.269, 15.836], [8.054, 8.532, 19.743], [8.668, 2.784, 15.668], [4.594, 4.716, 18.193], [7.972, 7.179, 17.828], [3.224, 5.558, 11.44], [1.136, 6.953, 15.626], [3.022, 5.929, 18.376], [0.301, 3.344, 15.778], [9.341, 1.4, 12.65], [8.024, 1.899, 18.273], [4.472, 1.998, 17.843], [7.918, 8.411, 15.147], [7.195, 7.528, 12.753], [2.297, 3.495, 15.527], [7.831, 4.639, 17.953], [0.413, 2.524, 17.826], [1.923, 10.033, 15.017], [9.44, 0.412, 16.284]]}, "run_times": ["melt and quench of 2 cells with the learned potential PET-MAD, 64 runs (166 atoms): 2,047 to 6,101 s each on 4 vCPUs (AMD EPYC, Intel Xeon).", "r²SCAN relaxation, 128 runs (166 atoms): 127 to 1,337 s each on 16 vCPUs (AMD EPYC, Intel Xeon).", "HSE06 single point, 4 runs (166 atoms): 655 to 1,292 s each on 16 vCPUs (AMD EPYC, Intel Xeon)."]}